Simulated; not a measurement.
{"formula": "Ni4Cu3Si", "space_group": "I4/mmm", "property": "relaxed structure and formation energy", "method": {"name": "r²SCAN", "program": "dft", "known_error": "On alloys and other crystals with few anions or none in our tests, it missed measured formation enthalpies by 0.05 eV per atom and volumes by 1.5% on average. Its competing phases and elements may have used any of our builds. Put on one zero, their energies agreed within 0.13 meV per atom in nine of ten, but about one magnetic run in fifty ended in another state."}, "notes": ["A learned potential took the relaxation's first steps, and DFT finished it. No distortion of lower symmetry was looked for, except any that an order of spins or orbitals brings, so the crystal may be unstable against one.", "The hull is built from a list of measured and predicted phases of these elements, in the same method. Most of those were relaxed by a learned potential and then loosely by DFT, which in a few left the potential's cell as it was.", "In our tests the cohesive energies of 22 transition metals missed by 0.4 eV per atom on average, and a compound carries its elements' errors in proportion.", "The states at the Fermi level are averaged over about 0.1 eV.", "A label such as Cu1 counts that element's sites, in the structure's order.", "The formation energy is relative to ferromagnetic fcc Ni, fcc Cu and diamond Si.", "Our list of phases has no other structure of this formula, so none was compared."], "values": {"formation_energy_eV_per_atom": -0.165, "energy_above_hull_meV_per_atom": 53, "cohesive_energy_eV_per_atom": 4.54, "band_gap_eV": 0.0, "states_at_fermi_level_per_eV_per_atom": 0.39, "unenhanced_sommerfeld_coefficient_mJ_per_K2_per_mol_of_atoms": 0.92, "density_g_per_cm3": 8.72, "volume_Å3_per_atom": 10.79, "magnetic_order": "none", "dimensions_of_bonding": 3, "is_polar": false, "nearest_neighbours_Å": {"Ni–Cu": 2.39, "Ni–Si": 2.39}, "neighbours": {"Ni": "6 Cu (2 at 2.39, 2 at 2.47 and 2 at 2.49 Å), 2 Si at 2.39 Å and 4 Ni at 2.61 Å [cuboctahedron]", "Cu1": "8 Ni at 2.39 Å and 4 Si at 2.61 Å [cuboctahedron]", "Cu2": "8 Ni (4 at 2.47 and 4 at 2.49 Å) and 4 Cu at 2.61 Å [cuboctahedron]", "Si": "8 Ni at 2.39 Å and 4 Cu at 2.61 Å [cuboctahedron]"}, "shortest_distances_of_other_pairs_Å": {"Si–Si": 3.69}, "lowest_mixture_of_other_formulas": [{"formula": "Ni3Si", "space_group": "Pm-3m", "share_of_atoms": 0.5, "formation_energy_eV_per_atom": -0.437, "structure_is_from": "the Materials Project"}, {"formula": "Cu", "share_of_atoms": 0.375}, {"formula": "Ni", "share_of_atoms": 0.125}], "energy_above_that_mixture_meV_per_atom": 53}, "structure": {"cell": {"a": 3.691, "c": 12.679}, "sites": [["Ni", "8g", 0, 0.5, 0.1196], ["Cu", "2a", 0, 0, 0], ["Cu", "4e", 0, 0, 0.2489], ["Si", "2b", 0, 0, 0.5]], "relaxed_in": "r²SCAN", "before_relaxation": {"source": "a calculated one from the Alexandria database", "space_group": "I4/mmm", "cell": {"a": 3.703, "c": 13.08}, "sites": [["Ni", "8g", 0, 0.5, 0.1194], ["Cu", "2a", 0, 0, 0], ["Cu", "4e", 0, 0, 0.2488], ["Si", "2b", 0, 0, 0.5]]}}, "notes_on_the_results": {"notes": ["The relaxed crystal is itself among the listed phases, one from Alexandria.", "No lower state came from starting with parallel spins."]}, "run_times": {"relaxation_and_ground_state": ["The learned potential PET-OMat, first guess at the structure, which DFT may not use (8 atoms): 11 s on 4 vCPUs (Intel Xeon).", "r²SCAN single point, 5 runs (8 atoms): from 4 s (100 k-points, spin-polarised) to 14 s (400 k-points, spin-polarised, light settings) on 4 vCPUs, summing to 40 s.", "r²SCAN relaxation (8 atoms, 400 k-points, 7 steps): 11 s on 4 vCPUs (Intel Xeon 6975P-C).", "r²SCAN single point with band energies (8 atoms, 512 k-points, bands at 223 k-points): 16 s on 4 vCPUs (Intel Xeon 6975P-C).", "Together these used 5.2 vCPU-minutes."]}}